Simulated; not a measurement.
{"formula": "AgZn4Al", "space_group": "C2/c", "property": "electric field gradients and quadrupole couplings", "method": {"name": "r²SCAN", "program": "dft", "known_error": "In our tests on 74 crystals, 83 quadrupole couplings of various elements lay typically 10% from the measured ones, and within 25% four times in five, though small ones can be far off."}, "notes": ["The gradients are for atoms at rest. Vzz is the tensor's principal value of largest size. A coupling is the size of eQVzz/h, for the isotope's tabulated quadrupole moment Q (Stone, IAEA, INDC(NDS)-0833, 2021). A site's number counts its element's sites in the structure's order."], "caution": "Some of these results are doubtful; see the notes after them.", "structure": {"cell": {"a": 7.959, "b": 5.278, "c": 9.204, "beta": 106.91}, "sites": [["Ag", "4e", 0, 0.6427, 0.25], ["Zn", "8f", 0.0854, 0.2621, 0.4942], ["Zn", "8f", 0.1633, 0.1305, 0.2509], ["Al", "4c", 0.25, 0.25, 0]], "relaxed_in": "r²SCAN", "starting_structure": "a calculated one from the Alexandria database"}, "values": {"sites": {"Ag": {"Vzz_1e21_V_per_m2": 5.73, "asymmetry": 0.43}, "Zn1": {"Vzz_1e21_V_per_m2": 5.01, "asymmetry": 0.19, "isotope": "67Zn", "quadrupole_coupling_size_MHz": 14.8, "highest_NQR_line_MHz": 4.4}, "Zn2": {"Vzz_1e21_V_per_m2": 4.85, "asymmetry": 0.24, "isotope": "67Zn", "quadrupole_coupling_size_MHz": 14.3, "highest_NQR_line_MHz": 4.24}, "Al": {"Vzz_1e21_V_per_m2": 3.02, "asymmetry": 0.36, "Vzz_axis": "at 83° to its shortest bond (to Ag)", "isotope": "27Al", "quadrupole_coupling_size_MHz": 10.7, "highest_NQR_line_MHz": 3.14}}}, "ground_state": {"method": "r²SCAN", "program": "dft", "energy_above_hull_meV_per_atom": 50, "magnetic_order": "none"}, "notes_on_the_results": {"notes": ["By Löwdin's projections, Al's p orbital along the axis of Vzz holds 1.04 electrons, and the two across it 1.15 each on average. These counts move charge from anions to cations, so they compare only between sites with like neighbours, and to about 0.03 electron. In our tests an imbalance of under 0.2 electron followed the gradient poorly.", "At Ag, Zn1 and Zn2, a coarser mesh of k-points may change the gradient by up to a quarter, or by 0.04 × 10²¹ V/m² where it is small."]}, "run_times": {"this_property": ["r²SCAN single point with electric field gradients, 2 runs (12 atoms): 16 s (576 k-points) and 23 s (1,014 k-points) on 16 vCPUs (AMD EPYC).", "r²SCAN single point (12 atoms, 480 k-points): 16 s on 16 vCPUs (AMD EPYC).", "Together these used 15 vCPU-minutes."]}}